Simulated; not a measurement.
{"material": "Ti₂Pd₃ on InGaAs₂(110)", "family": "metallic compounds on III–V and II–VI semiconductors", "design": {"semiconductor": "InGaAs2", "face": "(110)", "contact": "Ti2Pd3"}, "name": "Ti₂Pd₃ on InGaAs₂(110)", "semiconductor": "InGaAs2", "semiconductor_face": "(110)", "contact": "Ti2Pd3", "contact_structure": "relaxed from COD 1522188", "contact_space_group": "Cmcm", "spin": "none, so any magnetic order is left out", "terminating_element": null, "segregated_element": null, "method": "Periodic cells of alternating semiconductor and contact, each with two interfaces and its own orientation of the contact, which takes the strain. The learned potential PET-MAD chose each cell's endings and arrangement. Our DFT code then relaxed all but the semiconductor's middle in r²SCAN (PAW, 480 eV). A barrier joins r²SCAN's Fermi level to the bulk's HSE06 band edges through the electrostatic potential in that middle, with spin–orbit coupling in the valence edge. It and the interface energy are means of the cell's two interfaces. The interface energy is against the bulk semiconductor and the strained contact, whose strain energy is the learned potential's, at the chemical potentials given, which are in the middle of any range that is left free, and against the pure element for any added atoms. That with no reservoir has each cell at the potentials that favour it least, of those that the two crystals allow with the difference between the two mixed elements held as given. A relaxation has settled once its forces are under 0.12 eV/Å and the next step promises under 0.03 eV, or once they are under 0.35 eV/Å and two steps have gained under 0.03 eV.", "check_against_measurements": {"summary": "This method failed its comparison with measurements on such contacts. Against 47 published barriers of cleanly laid contacts on III–V crystals, nearly all pure metals and two on an antimony-covered face, it was 0.30 eV off (root mean square), and 0.19 eV too low on average. The difference between two contacts on one crystal was 0.22 eV off, which is worse than the 0.17 eV of predicting none, though the difference between two semiconductors under one metal did beat that. These compounds, the ordered alloys and interface energies are unchecked. So these values are this method's, and aren't known to be a real contact's.", "properties": {}}, "notes": ["arsenic's chemical potential is against its layers as r²SCAN relaxed them, which lie much further apart than in grey arsenic", "every interface is clean and at 0 K; the search lets the outer 3 to 4 Å of each crystal mix, which for a reactive metal can take up most or all of the contact, as that may be only 11 Å thick", "the search is short and can miss the lowest arrangement, and the barriers have no image lowering or band bending", "the k-mesh is shifted to leave out the zone's centre, so states at a band's very edge aren't sampled; a negative barrier means that the Fermi level lies in the band, and its size is rough", "VASP supplied the band edges' small steps from the k-mesh to the true extrema, and the spin–orbit shift", "the two mixed elements' chemical potentials differ as the energies of formation of InAs and GaAs do, or as nearly as the contact allows", "InGaAs₂ is an ordered crystal, which stands for the alloy with equal parts"], "caution": "Some of these results are doubtful; see the notes after them.", "electron_barrier_eV": -0.07, "hole_barrier_eV": 0.59, "hse06_band_gap_eV": 0.52, "interface_energy_J_per_m2": 0.54, "interface_energy_with_no_reservoir_J_per_m2": 0.7, "values_are": "means over the cells", "cells_without_a_result": 0, "barrier_standard_error_eV": 0.15, "barrier_standard_error_is": "from the difference between a cell's two interfaces", "chemical_potentials_against_the_elements_eV": {"In": -0.36, "Ga": -0.49, "As": -0.36, "Ti": -0.79, "Pd": -0.52}, "cells": [{"contact_face": "(111)", "contact_strains_percent": [6.6, -4.2], "area_angstrom2": 98.4, "formula": "As52Ga24In28Pd55Ti32", "electron_barrier_eV": 0.05, "hole_barrier_eV": 0.47, "interface_energy_J_per_m2": 0.48, "rough_electron_barriers_at_the_semiconductors_upper_and_lower_faces_from_the_field_in_its_middle_eV": [0.34, -0.25], "k_mesh": [4, 2, 1], "largest_force_eV_per_angstrom": 0.075, "relaxation_settled": true, "thickest_mixed_layer_angstrom": 3.4, "contact_atoms": 87, "contact_atoms_over_3.6_angstrom_from_the_semiconductors": 49, "structure_from_the_learned_potential": {"lattice_angstrom": [[4.154, 5.92, 0.0], [-12.462, 5.92, 0.0], [-0.999, 1.734, 40.302]], "species": ["Pd", "Pd", "Ti", "Ti", "Ti", "Ti", "Ti", "Ti", "Ti", "Ti", "Pd", "Pd", "Pd", "Pd", "Pd", "Pd", "Pd", "Pd", "Pd", "Pd", "As", "As", "In", "As", "In", "In", "As", "In", "Ga", "As", "Ga", "Ga", "As", "Ga", "As", "As", "As", "As", "As", "As", "In", "In", "In", "In", "Ga", "Ga", "Ga", "Ga", "As", "As", "As", "As", "As", "In", "As", "In", "As", "In", "As", "In", "Ga", "As", "Ga", "As", "Ga", "As", "Ga", "As", "As", "In", "As", "In", "As", "In", "As", "In", "Ga", "As", "Ga", "As", "Ga", "As", "Ga", "As", "As", "In", "As", "In", "As", "In", "As", "In", "Ga", "As", "Ga", "As", "Ga", "As", "Ga", "As", "As", "As", "As", "In", "As", "In", "In", "In", "Ga", "Ga", "Ga", "As", "As", "As", "Ga", "Pd", "As", "In", "As", "In", "In", "Pd", "In", "As", "As", "Pd", "Pd", "Pd", "Pd", "As", "Pd", "Pd", "Pd", "Ti", "Ti", "Ti", "Ti", "Ti", "Ti", "Ti", "Ti", "Pd", "Pd", "Pd", "Pd", "Pd", "Pd", "Pd", "Pd", "Pd", "Pd", "Pd", "Pd", "Ti", "Ti", "Ti", "Ti", "Ti", "Ti", "Ti", "Ti", "Pd", "Pd", "Pd", "Pd", "Pd", "Pd", "Pd", "Pd", "Pd", "Pd", "Pd", "Pd", "Ti", "Ti", "Ti", "Ti", "Ti", "Ti", "Ti", "Ti", "Pd", "Pd", "Pd", "Pd", "Pd", "Pd", "Pd", "Pd", "Pd", "Pd"], "cartesian_positions_angstrom": [[-4.342, 10.134, -17.402], [1.876, 7.168, -17.361], [-10.508, 8.033, -17.144], [-4.276, 5.09, -17.109], [-1.272, 3.597, -16.856], [-7.526, 6.583, -16.745], [-3.245, 7.911, -16.497], [3.005, 4.943, -16.409], [-6.424, 9.426, -16.208], [-0.17, 6.437, -16.145], [-0.054, 1.281, -15.658], [-6.256, 4.31, -15.57], [-9.898, 5.918, -15.405], [-3.607, 2.965, -15.388], [0.907, 3.888, -15.374], [-2.494, 5.632, -15.299], [-5.24, 6.826, -15.31], [-8.719, 8.623, -15.322], [-4.451, 9.344, -14.542], [1.8, 6.281, -14.422], [-7.852, 5.678, -14.041], [-8.114, 10.967, -14.062], [-1.895, 8.05, -13.931], [-4.382, 4.848, -13.866], [-1.483, 2.816, -13.778], [-10.715, 7.93, -13.714], [-0.396, 5.262, -13.67], [-6.65, 8.38, -13.466], [-8.317, 11.732, -11.491], [-1.987, 1.414, -11.529], [-4.148, 5.892, -11.448], [-8.251, 5.9, -11.407], [-2.12, 7.374, -11.42], [-0.02, 6.081, -11.337], [-10.39, 7.15, -11.315], [-6.218, 7.256, -11.201], [-4.121, 4.538, -9.374], [0.028, 4.589, -9.377], [-8.338, 10.441, -9.38], [-8.316, 4.548, -9.337], [-2.028, 2.971, -9.387], [-10.405, 8.877, -9.321], [-2.077, 8.929, -9.309], [-6.237, 8.924, -9.21], [-8.329, 11.832, -7.277], [-4.128, 5.908, -7.271], [0.015, 5.925, -7.262], [-8.314, 5.928, -7.256], [-2.069, 1.38, -7.302], [-2.062, 7.281, -7.282], [-10.404, 7.27, -7.267], [-6.22, 7.251, -7.23], [-8.308, 4.557, -5.193], [-6.231, 8.88, -5.193], [-4.154, 4.557, -5.193], [-6.231, 2.96, -5.193], [-8.308, 10.478, -5.193], [-10.385, 8.88, -5.193], [0.0, 4.557, -5.193], [-2.077, 2.96, -5.193], [-8.308, 5.92, -3.116], [-6.231, 7.283, -3.116], [-4.154, 5.92, -3.116], [-2.077, 7.283, -3.116], [-12.462, 5.92, -3.116], [-10.385, 7.283, -3.116], [0.0, 5.92, -3.116], [-2.077, 1.363, -3.116], [-8.308, 4.557, -1.038], [-6.231, 8.88, -1.038], [-4.154, 4.557, -1.038], [-6.231, 2.96, -1.038], [-8.308, 10.478, -1.038], [-10.385, 8.88, -1.038], [0.0, 4.557, -1.038], [-2.077, 2.96, -1.038], [-8.308, 5.92, 1.038], [-6.231, 7.283, 1.038], [-4.154, 5.92, 1.038], [-2.077, 7.283, 1.038], [-12.462, 5.92, 1.038], [-10.385, 7.283, 1.038], [0.0, 5.92, 1.038], [-2.077, 1.363, 1.038], [-8.308, 4.557, 3.116], [-6.231, 8.88, 3.116], [-4.154, 4.557, 3.116], [-2.077, 8.88, 3.116], [-8.308, 10.478, 3.116], [-10.385, 8.88, 3.116], [0.0, 4.557, 3.116], [-2.077, 2.96, 3.116], [-8.308, 5.92, 5.193], [-6.231, 7.283, 5.193], [-4.154, 5.92, 5.193], [-2.077, 7.283, 5.193], [-12.462, 5.92, 5.193], [-10.385, 7.283, 5.193], [0.0, 5.92, 5.193], [-2.077, 1.363, 5.193], [-8.277, 4.368, 7.128], [-4.172, 4.544, 7.193], [-8.32, 10.412, 7.212], [-2.011, 3.088, 7.172], [0.011, 4.725, 7.392], [-10.465, 8.916, 7.277], [-6.268, 8.796, 7.313], [-2.009, 8.67, 7.497], [-8.412, 5.698, 9.119], [-8.34, 11.814, 9.2], [-3.988, 5.947, 9.212], [-2.02, 1.445, 9.211], [-10.392, 7.184, 9.285], [-6.319, 7.014, 9.308], [-0.245, 6.374, 9.399], [-2.314, 7.676, 9.938], [-3.927, 9.39, 10.765], [-4.313, 4.147, 11.197], [-8.438, 10.52, 11.334], [-1.225, 2.692, 11.342], [-6.429, 8.427, 11.502], [-7.647, 5.728, 11.546], [-10.084, 8.37, 11.596], [0.125, 5.597, 11.921], [-3.223, 6.827, 12.204], [-6.324, 3.393, 12.796], [-3.332, 2.097, 12.962], [-0.346, 0.673, 12.979], [-2.081, 4.628, 13.07], [-9.437, 5.134, 13.292], [-5.492, 6.198, 13.226], [0.557, 3.349, 13.274], [-8.324, 7.57, 13.465], [-7.576, 10.056, 13.732], [-4.481, 8.624, 13.826], [-1.273, 7.017, 13.858], [1.722, 5.616, 13.953], [-4.333, 4.027, 14.496], [-10.709, 7.03, 14.516], [-7.374, 5.333, 14.725], [-1.418, 2.482, 14.747], [-9.689, 9.413, 15.051], [-3.391, 6.41, 15.09], [-0.461, 4.96, 15.352], [-6.433, 7.875, 15.326], [-2.267, 8.852, 15.631], [3.922, 5.876, 15.76], [0.429, 7.551, 15.87], [-5.826, 10.538, 15.928], [-5.514, 5.454, 16.461], [0.594, 2.554, 16.382], [-2.757, 4.099, 16.595], [-8.868, 7.063, 16.438], [1.62, 5.064, 16.976], [-4.497, 8.054, 16.987], [-1.68, 6.504, 17.118], [-7.875, 9.437, 17.026], [-1.543, 1.928, 17.71], [-7.757, 4.91, 17.684], [-4.881, 3.332, 17.856], [-11.02, 6.347, 17.8], [-0.524, 4.356, 18.255], [-6.7, 7.328, 18.206], [-10.031, 8.852, 18.417], [-3.812, 5.916, 18.532], [0.513, 6.816, 18.795], [-5.73, 9.816, 18.774], [3.255, 5.506, 19.115], [-2.995, 8.479, 19.213], [-2.822, 3.466, 19.475], [-8.998, 6.455, 19.435], [0.141, 2.041, 19.719], [-6.122, 5.027, 19.747], [-7.99, 8.966, 20.104], [-1.764, 6.003, 20.134], [1.172, 4.458, 20.233], [-5.104, 7.46, 20.27], [-11.178, 5.806, 20.829], [-4.96, 2.85, 20.873], [2.105, 7.274, 20.935], [-4.147, 10.273, 20.931], [-10.091, 8.207, 21.368], [-3.89, 5.264, 21.392], [-7.297, 6.84, 21.601], [-1.063, 3.852, 21.571], [-9.139, 10.655, 22.108], [-2.894, 7.69, 22.17], [-6.46, 9.403, 22.269], [-0.19, 6.435, 22.239], [0.041, 1.411, 22.587], [-6.188, 4.386, 22.631]]}, "structure_relaxed_in_r2scan": {"lattice_angstrom": [[4.154, 5.92, 0.0], [-12.462, 5.92, 0.0], [-0.991, 1.764, 40.279]], "species": ["Pd", "Pd", "Ti", "Ti", "Ti", "Ti", "Ti", "Ti", "Ti", "Ti", "Pd", "Pd", "Pd", "Pd", "Pd", "Pd", "Pd", "Pd", "Pd", "Pd", "As", "As", "In", "As", "In", "In", "As", "In", "Ga", "As", "Ga", "Ga", "As", "Ga", "As", "As", "As", "As", "As", "As", "In", "In", "In", "In", "Ga", "Ga", "Ga", "Ga", "As", "As", "As", "As", "As", "In", "As", "In", "As", "In", "As", "In", "Ga", "As", "Ga", "As", "Ga", "As", "Ga", "As", "As", "In", "As", "In", "As", "In", "As", "In", "Ga", "As", "Ga", "As", "Ga", "As", "Ga", "As", "As", "In", "As", "In", "As", "In", "As", "In", "Ga", "As", "Ga", "As", "Ga", "As", "Ga", "As", "As", "As", "As", "In", "As", "In", "In", "In", "Ga", "Ga", "Ga", "As", "As", "As", "Ga", "Pd", "As", "In", "As", "In", "In", "Pd", "In", "As", "As", "Pd", "Pd", "Pd", "Pd", "As", "Pd", "Pd", "Pd", "Ti", "Ti", "Ti", "Ti", "Ti", "Ti", "Ti", "Ti", "Pd", "Pd", "Pd", "Pd", "Pd", "Pd", "Pd", "Pd", "Pd", "Pd", "Pd", "Pd", "Ti", "Ti", "Ti", "Ti", "Ti", "Ti", "Ti", "Ti", "Pd", "Pd", "Pd", "Pd", "Pd", "Pd", "Pd", "Pd", "Pd", "Pd", "Pd", "Pd", "Ti", "Ti", "Ti", "Ti", "Ti", "Ti", "Ti", "Ti", "Pd", "Pd", "Pd", "Pd", "Pd", "Pd", "Pd", "Pd", "Pd", "Pd"], "cartesian_positions_angstrom": [[-4.326, 10.1, -17.441], [1.875, 7.143, -17.386], [-10.517, 8.047, -17.142], [-4.279, 5.083, -17.083], [-1.273, 3.568, -16.865], [-7.515, 6.577, -16.762], [-3.252, 7.889, -16.486], [2.991, 4.944, -16.395], [-6.413, 9.413, -16.239], [-0.186, 6.432, -16.142], [-0.048, 1.29, -15.676], [-6.292, 4.33, -15.618], [-9.898, 5.914, -15.468], [-3.599, 2.966, -15.427], [0.888, 3.896, -15.369], [-2.492, 5.595, -15.31], [-5.26, 6.844, -15.311], [-8.688, 8.609, -15.339], [-4.454, 9.364, -14.569], [1.815, 6.308, -14.467], [-7.894, 5.702, -14.017], [-8.14, 10.94, -14.036], [-1.964, 8.05, -13.922], [-4.4, 4.827, -13.848], [-1.489, 2.838, -13.787], [-10.683, 7.927, -13.734], [-0.36, 5.316, -13.663], [-6.614, 8.41, -13.454], [-8.326, 11.714, -11.479], [-1.985, 1.41, -11.515], [-4.134, 5.884, -11.474], [-8.247, 5.914, -11.409], [-2.12, 7.367, -11.389], [-0.015, 6.088, -11.326], [-10.399, 7.143, -11.318], [-6.206, 7.256, -11.195], [-4.122, 4.548, -9.374], [0.02, 4.597, -9.353], [-8.337, 10.436, -9.348], [-8.317, 4.564, -9.322], [-2.031, 2.965, -9.385], [-10.414, 8.874, -9.328], [-2.083, 8.936, -9.308], [-6.227, 8.917, -9.21], [-8.331, 11.832, -7.271], [-4.126, 5.903, -7.276], [0.016, 5.928, -7.257], [-8.314, 5.932, -7.255], [-2.07, 1.381, -7.291], [-2.062, 7.285, -7.28], [-10.404, 7.272, -7.269], [-6.215, 7.251, -7.225], [-8.308, 4.557, -5.193], [-6.231, 8.88, -5.193], [-4.154, 4.557, -5.193], [-6.231, 2.96, -5.193], [-8.308, 10.478, -5.193], [-10.385, 8.88, -5.193], [0.0, 4.557, -5.193], [-2.077, 2.96, -5.193], [-8.308, 5.92, -3.116], [-6.231, 7.283, -3.116], [-4.154, 5.92, -3.116], [-2.077, 7.283, -3.116], [-12.462, 5.92, -3.116], [-10.385, 7.283, -3.116], [0.0, 5.92, -3.116], [-2.077, 1.363, -3.116], [-8.308, 4.557, -1.038], [-6.231, 8.88, -1.038], [-4.154, 4.557, -1.038], [-6.231, 2.96, -1.038], [-8.308, 10.478, -1.038], [-10.385, 8.88, -1.038], [0.0, 4.557, -1.038], [-2.077, 2.96, -1.038], [-8.308, 5.92, 1.038], [-6.231, 7.283, 1.038], [-4.154, 5.92, 1.038], [-2.077, 7.283, 1.038], [-12.462, 5.92, 1.038], [-10.385, 7.283, 1.038], [0.0, 5.92, 1.038], [-2.077, 1.363, 1.038], [-8.308, 4.557, 3.116], [-6.231, 8.88, 3.116], [-4.154, 4.557, 3.116], [-2.077, 8.88, 3.116], [-8.308, 10.478, 3.116], [-10.385, 8.88, 3.116], [0.0, 4.557, 3.116], [-2.077, 2.96, 3.116], [-8.308, 5.92, 5.193], [-6.231, 7.283, 5.193], [-4.154, 5.92, 5.193], [-2.077, 7.283, 5.193], [-12.462, 5.92, 5.193], [-10.385, 7.283, 5.193], [0.0, 5.92, 5.193], [-2.077, 1.363, 5.193], [-8.25, 4.389, 7.118], [-4.162, 4.56, 7.203], [-8.308, 10.406, 7.19], [-2.003, 3.096, 7.181], [0.031, 4.726, 7.387], [-10.452, 8.907, 7.284], [-6.237, 8.82, 7.296], [-2.005, 8.672, 7.524], [-8.373, 5.664, 9.166], [-8.304, 11.796, 9.188], [-4.037, 5.95, 9.254], [-1.994, 1.431, 9.216], [-10.359, 7.162, 9.265], [-6.31, 7.045, 9.253], [-0.233, 6.38, 9.431], [-2.307, 7.672, 9.957], [-3.969, 9.421, 10.735], [-4.291, 4.123, 11.202], [-8.436, 10.49, 11.297], [-1.224, 2.633, 11.387], [-6.427, 8.353, 11.534], [-7.686, 5.695, 11.673], [-10.092, 8.359, 11.585], [0.176, 5.566, 11.934], [-3.202, 6.799, 12.233], [-6.328, 3.366, 12.799], [-3.363, 2.097, 12.971], [-0.351, 0.604, 12.996], [-2.041, 4.566, 13.124], [-9.483, 5.111, 13.316], [-5.483, 6.203, 13.263], [0.584, 3.314, 13.32], [-8.39, 7.557, 13.535], [-7.613, 10.046, 13.721], [-4.474, 8.631, 13.803], [-1.278, 7.002, 13.899], [1.692, 5.633, 14.005], [-4.344, 4.025, 14.469], [-10.764, 7.016, 14.524], [-7.385, 5.341, 14.694], [-1.415, 2.473, 14.726], [-9.704, 9.416, 15.102], [-3.402, 6.419, 15.129], [-0.44, 4.938, 15.384], [-6.432, 7.895, 15.34], [-2.28, 8.852, 15.63], [3.904, 5.859, 15.82], [0.422, 7.539, 15.87], [-5.793, 10.53, 15.907], [-5.557, 5.435, 16.462], [0.571, 2.52, 16.429], [-2.762, 4.089, 16.565], [-8.882, 7.072, 16.455], [1.602, 5.04, 16.997], [-4.508, 8.038, 16.979], [-1.666, 6.486, 17.102], [-7.852, 9.444, 17.017], [-1.589, 1.948, 17.707], [-7.781, 4.94, 17.677], [-4.88, 3.342, 17.835], [-11.012, 6.341, 17.793], [-0.552, 4.36, 18.291], [-6.705, 7.338, 18.224], [-10.002, 8.865, 18.415], [-3.799, 5.944, 18.498], [0.52, 6.79, 18.83], [-5.692, 9.798, 18.794], [3.241, 5.533, 19.042], [-2.997, 8.49, 19.193], [-2.866, 3.455, 19.477], [-9.018, 6.448, 19.441], [0.152, 2.04, 19.666], [-6.11, 5.023, 19.706], [-7.999, 8.954, 20.092], [-1.802, 6.002, 20.134], [1.2, 4.453, 20.214], [-5.081, 7.449, 20.257], [-11.212, 5.821, 20.822], [-4.994, 2.866, 20.887], [2.107, 7.296, 20.914], [-4.134, 10.301, 20.905], [-10.107, 8.224, 21.387], [-3.912, 5.278, 21.405], [-7.267, 6.87, 21.57], [-1.04, 3.881, 21.514], [-9.118, 10.665, 22.072], [-2.897, 7.702, 22.16], [-6.453, 9.436, 22.227], [-0.198, 6.467, 22.207], [0.001, 1.437, 22.548], [-6.238, 4.413, 22.61]]}}, {"contact_face": "(001)", "contact_strains_percent": [2.8, -4.8], "area_angstrom2": 98.4, "formula": "As53Ga24In29Pd53Ti35", "electron_barrier_eV": -0.19, "hole_barrier_eV": 0.71, "interface_energy_J_per_m2": 0.61, "rough_electron_barriers_at_the_semiconductors_upper_and_lower_faces_from_the_field_in_its_middle_eV": [-0.13, -0.25], "k_mesh": [4, 2, 1], "largest_force_eV_per_angstrom": 0.04, "relaxation_settled": true, "thickest_mixed_layer_angstrom": 0.5, "contact_atoms": 88, "contact_atoms_over_3.6_angstrom_from_the_semiconductors": 52, "structure_from_the_learned_potential": {"lattice_angstrom": [[4.154, 5.92, 0.0], [-12.462, 5.92, 0.0], [2.545, -2.145, 41.217]], "species": ["Pd", "Ti", "Ti", "Ti", "Ti", "Ti", "Ti", "Pd", "Pd", "Pd", "Pd", "Pd", "Pd", "Pd", "Pd", "Pd", "Pd", "Pd", "As", "Pd", "Pd", "Pd", "Ti", "Ti", "Pd", "Ti", "Ti", "Pd", "Ti", "Pd", "As", "As", "In", "As", "In", "As", "In", "In", "As", "Ga", "Ga", "Ga", "As", "Ga", "As", "As", "As", "As", "As", "As", "In", "In", "In", "In", "Ga", "Ga", "Ga", "Ga", "As", "As", "As", "As", "As", "In", "As", "In", "As", "In", "As", "In", "Ga", "As", "Ga", "As", "Ga", "As", "Ga", "As", "As", "In", "As", "In", "As", "In", "As", "In", "Ga", "As", "Ga", "As", "Ga", "As", "Ga", "As", "As", "In", "As", "In", "As", "In", "As", "In", "Ga", "As", "Ga", "As", "Ga", "As", "Ga", "As", "As", "As", "As", "As", "In", "In", "In", "In", "Ga", "Ga", "Ga", "As", "As", "Ga", "As", "As", "In", "In", "As", "As", "In", "As", "In", "In", "Pd", "Pd", "Ti", "Ti", "Ti", "Ti", "Pd", "Pd", "Pd", "As", "Ti", "Ti", "Pd", "Pd", "Pd", "Pd", "Pd", "Pd", "Pd", "Pd", "Pd", "Ti", "Pd", "Ti", "Ti", "Pd", "Ti", "Ti", "Ti", "Pd", "Ti", "Ti", "Ti", "Ti", "Ti", "Ti", "Pd", "Pd", "Pd", "Pd", "Pd", "Pd", "Pd", "Pd", "Pd", "Ti", "Ti", "Ti", "Pd", "Pd", "Pd", "Ti", "Ti", "Ti", "Pd", "Pd", "Pd", "Pd", "Pd", "Pd"], "cartesian_positions_angstrom": [[-10.712, 7.584, -18.291], [-3.507, 6.644, -18.208], [-0.809, 2.749, -18.182], [-6.289, 10.607, -18.182], [-1.082, 8.403, -18.158], [-8.059, 6.377, -18.129], [1.656, 4.485, -18.124], [-8.464, 9.053, -18.188], [1.23, 7.104, -18.14], [-5.688, 5.144, -18.122], [-3.62, 9.386, -17.976], [-5.892, 7.916, -18.049], [3.817, 5.959, -17.995], [-0.884, 5.466, -17.917], [-3.14, 4.002, -17.985], [-2.212, 7.412, -16.117], [0.387, 3.562, -16.045], [-9.068, 5.224, -16.003], [-9.319, 7.932, -16.014], [-1.52, 1.696, -15.879], [-7.195, 9.718, -15.888], [-4.44, 5.897, -15.792], [-4.754, 8.483, -15.783], [-6.485, 4.363, -15.724], [2.726, 4.928, -15.72], [-11.63, 6.512, -15.71], [0.381, 6.288, -15.696], [-4.1, 2.913, -15.655], [-2.079, 4.666, -15.586], [-6.955, 6.939, -15.603], [-8.169, 4.293, -13.68], [-4.087, 4.705, -13.635], [2.037, 3.249, -13.622], [-0.193, 4.806, -13.542], [-1.807, 8.391, -13.594], [-8.199, 10.818, -13.55], [-2.076, 2.684, -13.5], [-6.446, 8.747, -13.462], [-10.31, 7.365, -11.62], [-8.317, 5.808, -11.555], [-4.157, 5.889, -11.425], [-8.25, 11.938, -11.362], [-6.27, 7.191, -11.41], [-0.024, 5.887, -11.29], [-2.072, 7.242, -11.316], [-2.089, 1.338, -11.311], [-8.364, 4.552, -9.404], [-8.262, 10.51, -9.35], [-4.161, 4.57, -9.337], [0.047, 4.493, -9.295], [-10.3, 8.866, -9.418], [-6.25, 8.84, -9.337], [-2.102, 8.939, -9.309], [-2.087, 2.996, -9.279], [-8.326, 5.912, -7.276], [-8.286, 11.85, -7.253], [0.011, 5.918, -7.249], [-4.154, 5.934, -7.249], [-10.368, 7.303, -7.309], [-2.072, 7.287, -7.282], [-6.243, 7.267, -7.264], [-2.07, 1.351, -7.26], [-8.308, 4.557, -5.193], [-6.231, 8.88, -5.193], [-4.154, 4.557, -5.193], [-6.231, 2.96, -5.193], [-8.308, 10.478, -5.193], [-10.385, 8.88, -5.193], [0.0, 4.557, -5.193], [-2.077, 2.96, -5.193], [-8.308, 5.92, -3.116], [-6.231, 7.283, -3.116], [-4.154, 5.92, -3.116], [-2.077, 7.283, -3.116], [-12.462, 5.92, -3.116], [-10.385, 7.283, -3.116], [0.0, 5.92, -3.116], [-2.077, 1.363, -3.116], [-8.308, 4.557, -1.038], [-6.231, 8.88, -1.038], [-4.154, 4.557, -1.038], [-6.231, 2.96, -1.038], [-8.308, 10.478, -1.038], [-10.385, 8.88, -1.038], [0.0, 4.557, -1.038], [-2.077, 2.96, -1.038], [-8.308, 5.92, 1.038], [-6.231, 7.283, 1.038], [-4.154, 5.92, 1.038], [-2.077, 7.283, 1.038], [-12.462, 5.92, 1.038], [-10.385, 7.283, 1.038], [0.0, 5.92, 1.038], [-2.077, 1.363, 1.038], [-8.308, 4.557, 3.116], [-6.231, 8.88, 3.116], [-4.154, 4.557, 3.116], [-2.077, 8.88, 3.116], [-8.308, 10.478, 3.116], [-10.385, 8.88, 3.116], [0.0, 4.557, 3.116], [-2.077, 2.96, 3.116], [-8.308, 5.92, 5.193], [-6.231, 7.283, 5.193], [-4.154, 5.92, 5.193], [-2.077, 7.283, 5.193], [-12.462, 5.92, 5.193], [-10.385, 7.283, 5.193], [0.0, 5.92, 5.193], [-2.077, 1.363, 5.193], [-4.13, 4.491, 7.236], [-8.329, 4.594, 7.255], [0.03, 4.566, 7.27], [-8.344, 10.463, 7.314], [-6.239, 8.93, 7.226], [-2.11, 8.913, 7.245], [-2.02, 2.943, 7.268], [-10.405, 8.84, 7.295], [0.016, 5.98, 9.287], [-4.182, 5.838, 9.275], [-8.348, 5.94, 9.316], [-6.237, 7.24, 9.228], [-2.111, 7.236, 9.286], [-8.286, 11.734, 9.45], [-2.011, 1.363, 9.385], [-10.443, 7.278, 9.431], [-8.092, 4.5, 11.458], [-2.054, 2.976, 11.45], [0.079, 4.906, 11.514], [-4.318, 4.629, 11.499], [-5.949, 8.269, 11.553], [-8.248, 10.321, 11.622], [-10.652, 8.752, 11.622], [-2.125, 8.063, 11.722], [-3.624, 6.204, 13.409], [-6.302, 10.197, 13.5], [-5.83, 4.612, 13.612], [-8.53, 8.62, 13.67], [1.209, 6.57, 13.7], [-1.298, 4.914, 13.726], [-3.423, 3.37, 13.778], [3.568, 5.422, 13.815], [-0.81, 2.226, 13.76], [-8.393, 5.899, 13.882], [-3.993, 8.791, 13.887], [-10.889, 6.872, 13.926], [-6.182, 7.27, 13.961], [1.36, 3.829, 14.192], [-1.38, 7.622, 14.2], [-4.733, 5.268, 15.884], [-7.453, 9.252, 15.913], [-0.04, 5.751, 15.956], [-1.931, 1.279, 16.076], [-2.17, 4.101, 16.13], [-11.821, 6.125, 16.202], [-9.447, 4.786, 16.103], [-4.957, 8.07, 16.232], [-2.631, 6.7, 16.164], [2.643, 4.587, 16.232], [-6.816, 3.561, 16.178], [-4.255, 2.562, 16.196], [0.172, 2.863, 16.228], [-7.14, 6.439, 16.217], [-9.764, 7.863, 16.131], [-0.957, 4.564, 18.483], [-3.73, 8.472, 18.519], [-10.591, 6.52, 18.478], [1.392, 6.251, 18.466], [-5.501, 4.285, 18.454], [-8.282, 8.246, 18.407], [-1.124, 7.271, 18.396], [-8.019, 5.234, 18.434], [1.659, 3.338, 18.495], [-3.071, 2.929, 18.484], [-5.864, 6.865, 18.478], [-8.606, 10.832, 18.504], [-3.342, 5.71, 18.44], [-6.105, 9.656, 18.397], [-0.541, 1.764, 18.477], [-2.568, 6.788, 20.802], [-9.504, 4.79, 20.754], [0.212, 2.839, 20.797], [-0.068, 5.804, 20.784], [-6.978, 3.797, 20.779], [-9.753, 7.765, 20.822], [-4.385, 2.581, 20.772], [-7.156, 6.535, 20.692], [2.545, 4.546, 20.781], [-2.0, 1.424, 20.8], [-4.782, 5.353, 20.802], [-7.541, 9.298, 20.793], [-2.252, 4.198, 20.761], [-5.03, 8.137, 20.786], [-11.937, 6.168, 20.773]]}, "structure_relaxed_in_r2scan": {"lattice_angstrom": [[4.154, 5.92, 0.0], [-12.462, 5.92, 0.0], [2.478, -2.108, 41.208]], "species": ["Pd", "Ti", "Ti", "Ti", "Ti", "Ti", "Ti", "Pd", "Pd", "Pd", "Pd", "Pd", "Pd", "Pd", "Pd", "Pd", "Pd", "Pd", "As", "Pd", "Pd", "Pd", "Ti", "Ti", "Pd", "Ti", "Ti", "Pd", "Ti", "Pd", "As", "As", "In", "As", "In", "As", "In", "In", "As", "Ga", "Ga", "Ga", "As", "Ga", "As", "As", "As", "As", "As", "As", "In", "In", "In", "In", "Ga", "Ga", "Ga", "Ga", "As", "As", "As", "As", "As", "In", "As", "In", "As", "In", "As", "In", "Ga", "As", "Ga", "As", "Ga", "As", "Ga", "As", "As", "In", "As", "In", "As", "In", "As", "In", "Ga", "As", "Ga", "As", "Ga", "As", "Ga", "As", "As", "In", "As", "In", "As", "In", "As", "In", "Ga", "As", "Ga", "As", "Ga", "As", "Ga", "As", "As", "As", "As", "As", "In", "In", "In", "In", "Ga", "Ga", "Ga", "As", "As", "Ga", "As", "As", "In", "In", "As", "As", "In", "As", "In", "In", "Pd", "Pd", "Ti", "Ti", "Ti", "Ti", "Pd", "Pd", "Pd", "As", "Ti", "Ti", "Pd", "Pd", "Pd", "Pd", "Pd", "Pd", "Pd", "Pd", "Pd", "Ti", "Pd", "Ti", "Ti", "Pd", "Ti", "Ti", "Ti", "Pd", "Ti", "Ti", "Ti", "Ti", "Ti", "Ti", "Pd", "Pd", "Pd", "Pd", "Pd", "Pd", "Pd", "Pd", "Pd", "Ti", "Ti", "Ti", "Pd", "Pd", "Pd", "Ti", "Ti", "Ti", "Pd", "Pd", "Pd", "Pd", "Pd", "Pd"], "cartesian_positions_angstrom": [[-10.688, 7.592, -18.337], [-3.48, 6.638, -18.18], [-0.771, 2.726, -18.158], [-6.256, 10.601, -18.203], [-1.053, 8.419, -18.123], [-8.012, 6.353, -18.14], [1.684, 4.47, -18.104], [-8.418, 9.045, -18.229], [1.26, 7.098, -18.133], [-5.659, 5.151, -18.07], [-3.549, 9.38, -17.969], [-5.822, 7.922, -18.066], [3.856, 5.966, -17.994], [-0.854, 5.469, -17.96], [-3.087, 4.001, -18.009], [-2.141, 7.388, -16.087], [0.413, 3.533, -16.017], [-9.025, 5.244, -16.021], [-9.282, 7.969, -16.07], [-1.508, 1.686, -15.84], [-7.131, 9.756, -15.953], [-4.386, 5.926, -15.771], [-4.687, 8.517, -15.788], [-6.429, 4.386, -15.604], [2.765, 4.921, -15.747], [-11.544, 6.524, -15.744], [0.407, 6.294, -15.67], [-4.048, 2.925, -15.679], [-2.008, 4.649, -15.67], [-6.907, 6.971, -15.678], [-8.215, 4.318, -13.661], [-4.261, 4.665, -13.624], [2.03, 3.273, -13.626], [-0.208, 4.829, -13.53], [-1.897, 8.313, -13.599], [-8.154, 10.799, -13.601], [-2.139, 2.766, -13.495], [-6.425, 8.657, -13.509], [-10.349, 7.374, -11.617], [-8.364, 5.798, -11.55], [-4.226, 5.863, -11.419], [-8.292, 11.935, -11.427], [-6.319, 7.189, -11.373], [-0.058, 5.904, -11.3], [-2.139, 7.214, -11.298], [-2.122, 1.356, -11.333], [-8.392, 4.558, -9.378], [-8.295, 10.533, -9.369], [-4.19, 4.554, -9.32], [0.027, 4.508, -9.292], [-10.324, 8.864, -9.429], [-6.29, 8.851, -9.336], [-2.142, 8.927, -9.316], [-2.1, 2.988, -9.296], [-8.341, 5.912, -7.277], [-8.302, 11.846, -7.266], [-0.0, 5.918, -7.254], [-4.171, 5.928, -7.255], [-10.384, 7.308, -7.302], [-2.087, 7.283, -7.276], [-6.257, 7.27, -7.258], [-2.08, 1.358, -7.258], [-8.308, 4.557, -5.193], [-6.231, 8.88, -5.193], [-4.154, 4.557, -5.193], [-6.231, 2.96, -5.193], [-8.308, 10.478, -5.193], [-10.385, 8.88, -5.193], [0.0, 4.557, -5.193], [-2.077, 2.96, -5.193], [-8.308, 5.92, -3.116], [-6.231, 7.283, -3.116], [-4.154, 5.92, -3.116], [-2.077, 7.283, -3.116], [-12.462, 5.92, -3.116], [-10.385, 7.283, -3.116], [0.0, 5.92, -3.116], [-2.077, 1.363, -3.116], [-8.308, 4.557, -1.038], [-6.231, 8.88, -1.038], [-4.154, 4.557, -1.038], [-6.231, 2.96, -1.038], [-8.308, 10.478, -1.038], [-10.385, 8.88, -1.038], [0.0, 4.557, -1.038], [-2.077, 2.96, -1.038], [-8.308, 5.92, 1.038], [-6.231, 7.283, 1.038], [-4.154, 5.92, 1.038], [-2.077, 7.283, 1.038], [-12.462, 5.92, 1.038], [-10.385, 7.283, 1.038], [0.0, 5.92, 1.038], [-2.077, 1.363, 1.038], [-8.308, 4.557, 3.116], [-6.231, 8.88, 3.116], [-4.154, 4.557, 3.116], [-2.077, 8.88, 3.116], [-8.308, 10.478, 3.116], [-10.385, 8.88, 3.116], [0.0, 4.557, 3.116], [-2.077, 2.96, 3.116], [-8.308, 5.92, 5.193], [-6.231, 7.283, 5.193], [-4.154, 5.92, 5.193], [-2.077, 7.283, 5.193], [-12.462, 5.92, 5.193], [-10.385, 7.283, 5.193], [0.0, 5.92, 5.193], [-2.077, 1.363, 5.193], [-4.139, 4.508, 7.24], [-8.322, 4.603, 7.243], [0.022, 4.568, 7.257], [-8.345, 10.46, 7.288], [-6.231, 8.935, 7.229], [-2.11, 8.912, 7.258], [-2.033, 2.948, 7.276], [-10.411, 8.838, 7.303], [0.02, 5.968, 9.296], [-4.179, 5.845, 9.309], [-8.333, 5.959, 9.315], [-6.222, 7.264, 9.231], [-2.102, 7.232, 9.284], [-8.302, 11.724, 9.437], [-2.017, 1.362, 9.372], [-10.452, 7.266, 9.409], [-8.086, 4.502, 11.438], [-2.034, 2.93, 11.477], [0.1, 4.856, 11.487], [-4.32, 4.622, 11.52], [-6.008, 8.33, 11.562], [-8.254, 10.33, 11.63], [-10.644, 8.697, 11.638], [-2.218, 7.999, 11.747], [-3.636, 6.214, 13.439], [-6.317, 10.183, 13.594], [-5.848, 4.603, 13.627], [-8.546, 8.59, 13.67], [1.22, 6.589, 13.734], [-1.295, 4.954, 13.712], [-3.4, 3.384, 13.781], [3.569, 5.427, 13.823], [-0.775, 2.216, 13.786], [-8.38, 5.84, 13.913], [-4.031, 8.838, 13.871], [-10.852, 6.866, 13.935], [-6.204, 7.233, 13.936], [1.317, 3.903, 14.183], [-1.366, 7.624, 14.188], [-4.728, 5.255, 15.892], [-7.463, 9.221, 15.952], [-0.044, 5.783, 15.998], [-1.911, 1.266, 16.084], [-2.13, 4.099, 16.135], [-11.812, 6.111, 16.219], [-9.449, 4.76, 16.141], [-4.932, 8.043, 16.177], [-2.627, 6.693, 16.144], [2.672, 4.561, 16.217], [-6.81, 3.559, 16.201], [-4.24, 2.578, 16.186], [0.199, 2.847, 16.21], [-7.136, 6.442, 16.229], [-9.757, 7.846, 16.14], [-0.982, 4.566, 18.486], [-3.746, 8.47, 18.482], [-10.62, 6.528, 18.475], [1.386, 6.273, 18.46], [-5.513, 4.303, 18.455], [-8.303, 8.263, 18.414], [-1.132, 7.276, 18.392], [-8.033, 5.236, 18.414], [1.654, 3.341, 18.523], [-3.084, 2.937, 18.479], [-5.88, 6.87, 18.446], [-8.626, 10.834, 18.505], [-3.346, 5.726, 18.432], [-6.116, 9.66, 18.394], [-0.552, 1.788, 18.48], [-2.563, 6.774, 20.784], [-9.509, 4.776, 20.736], [0.219, 2.81, 20.805], [-0.07, 5.805, 20.767], [-6.98, 3.809, 20.762], [-9.751, 7.744, 20.852], [-4.351, 2.573, 20.775], [-7.135, 6.524, 20.67], [2.572, 4.545, 20.782], [-2.0, 1.395, 20.802], [-4.77, 5.338, 20.8], [-7.54, 9.27, 20.806], [-2.232, 4.18, 20.77], [-5.011, 8.136, 20.747], [-11.924, 6.152, 20.765]]}}], "notes_on_the_results": {"notes": ["at electron barriers under 0.17 eV the Fermi level is inside r²SCAN's own conduction band, whose electrons may hold the barrier up", "in 1 of its 2 cells the two crystals have mixed, so the interface isn't abrupt: the barrier there is that of the mixed layer found, and not of the contact's own crystal and face, and the interface energy includes the heat of that reaction, as far as this thin cell and short search let it go", "the search could add or remove atoms at the chemical potentials given, as if from a reservoir, and the interface energy includes what that gained; had the two crystals been their only source, with pure elements left over or the alloy's proportions shifted, the same cells would give 0.70 J/m², or less if those elements reacted in turn", "the calculated gap is 0.2 to 0.4 eV narrower than the measured one"]}, "run_times": ["structure search with the learned potential PET-MAD, 2 runs (191 to 194 atoms): 1,185 to 1,316 s each on 16 vCPUs (AMD EPYC).", "r²SCAN relaxation in our DFT code, 2 runs (191 to 194 atoms): 139 to 315 s each on 60 vCPUs (AMD EPYC, Intel Xeon).", "r²SCAN single point in our DFT code (191 atoms): 734 s on 60 vCPUs (AMD EPYC).", "r²SCAN single point in our DFT code (194 atoms): 130 s on 60 vCPUs (AMD EPYC)."]}